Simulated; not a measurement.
{"formula": "C26H34Ag2N10O6", "space_group": "P-1", "property": "Bader charges", "method": {"name": "r²SCAN+rVV10, with Bader's analysis of the density", "program": "our DFT code", "known_error": "In our tests on over 100 crystals, our DFT code's and VASP's mean charges of an element differed by 0.01 e in the median, and by about 0.3 e at most, in perchlorates, where our DFT code's match a calculation with all the electrons."}, "notes": ["Sites are numbered by element in the order of the structure's list, and are given only where an element's atoms differ by 0.05 e or more.", "A Bader charge is not an oxidation state: in a salt it's usually smaller, and in an alloy it also counts how the atoms share the space.", "Our own script averages the atoms' charges, and gives any maximum of the density on a bond between two like atoms of a non-metal or metalloid to those atoms.", "The remaining notes are on the crystal's structure and ground state.", "r²SCAN+rVV10 puts Cu's and Ag's filled d levels too high, so such a compound's gap is typically 0.6 to 1.1 eV too narrow, and can close."], "structure": {"cell": {"a": 8.875, "b": 9.365, "c": 9.574, "alpha": 72.39, "beta": 68.6, "gamma": 74.96}, "sites": [["Ag", "2i", 0.1777, 0.4921, 0.4459], ["C", "2i", 0.0188, 0.5806, 0.8064], ["C", "2i", 0.0319, 0.1875, 0.5268], ["C", "2i", 0.0577, 0.5371, 0.1831], ["C", "2i", 0.0714, 0.0271, 0.5042], ["C", "2i", 0.0779, 0.286, 0.1525], ["C", "2i", 0.1999, 0.5631, 0.7533], ["C", "2i", 0.2036, 0.0555, 0.8637], ["C", "2i", 0.2282, 0.5206, 0.1324], ["C", "2i", 0.2479, 0.2704, 0.1012], ["C", "2i", 0.2756, 0.9287, 0.9745], ["C", "2i", 0.3236, 0.3874, 0.0908], ["C", "2i", 0.4306, 0.6622, 0.6804], ["C", "2i", 0.4477, 0.4136, 0.688], ["O", "2i", 0.1128, 0.743, 0.4466], ["O", "2i", 0.1529, 0.2432, 0.5172], ["O", "2i", 0.3208, 0.067, 0.7128], ["N", "2i", 0.2652, 0.6832, 0.7344], ["N", "2i", 0.2831, 0.4278, 0.728], ["N", "2i", 0.4657, 0.7252, 0.3212], ["N", "2i", 0.4718, 0.4717, 0.3409], ["N", "2i", 0.4993, 0.2168, 0.3536], ["H", "2i", 0.0176, 0.3588, 0.7868], ["H", "2i", 0.017, 0.1964, 0.1598], ["H", "2i", 0.0898, 0.0306, 0.8627], ["H", "2i", 0.1186, 0.9503, 0.5966], ["H", "2i", 0.1754, 0.0243, 0.3986], ["H", "2i", 0.1757, 0.1645, 0.8955], ["H", "2i", 0.1955, 0.9216, 0.0935], ["H", "2i", 0.2658, 0.1347, 0.6388], ["H", "2i", 0.2863, 0.6127, 0.124], ["H", "2i", 0.322, 0.167, 0.0679], ["H", "2i", 0.2924, 0.8203, 0.9457], ["H", "2i", 0.3417, 0.7402, 0.3674], ["H", "2i", 0.3949, 0.9475, 0.9678], ["H", "2i", 0.3755, 0.2261, 0.3914], ["H", "2i", 0.4563, 0.3745, 0.0515], ["H", "2i", 0.4287, 0.8836, 0.6666], ["H", "2i", 0.4717, 0.1943, 0.6868]], "relaxed_in": "r²SCAN+rVV10", "starting_structure": "a measured one from the Crystallography Open Database"}, "values": {"mean_charges_e": {"Ag": 0.64, "C": 0.5, "O": -1.23, "N": -1.31, "H": 0.18}, "charges_of_unlike_sites_e": {"C1": -0.01, "C2": 1.69, "C3": -0.05, "C4": 0.0, "C5": -0.03, "C6": 1.2, "C7": 0.5, "C8": -0.05, "C9": -0.03, "C10": -0.02, "C11": -0.03, "C12": 1.68, "C13": 1.68, "O1": -1.25, "O2": -1.27, "O3": -1.19, "N1": -1.29, "N2": -1.29, "N3": -1.34, "N4": -1.3, "N5": -1.35, "H1": 0.09, "H2": 0.07, "H3": 0.0, "H4": 0.07, "H5": 0.04, "H6": 0.04, "H7": 0.01, "H8": 0.63, "H9": 0.05, "H10": 0.04, "H11": 0.03, "H12": 0.49, "H13": 0.0, "H14": 0.48, "H15": 0.05, "H16": 0.51, "H17": 0.49}, "mean_basin_volumes_Å3": {"Ag": 19.0, "C": 8.4, "O": 15.0, "N": 15.5, "H": 5.5}}, "ground_state": {"method": "r²SCAN+rVV10", "program": "our DFT code", "energy_above_hull_meV_per_atom": 152, "magnetic_order": "none"}, "notes_on_the_results": {"notes": ["The remaining notes are on the crystal's structure and ground state.", "Its volume ends 5% smaller than in the measured structure from which it began. The calculation leaves out thermal and zero-point expansion."]}, "run_times": {"this_property": ["Our DFT code, r²SCAN+rVV10 single point with Bader charges (78 atoms, 64 k-points): 53 s on 16 vCPUs (AMD EPYC)."]}}